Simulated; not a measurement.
{"material": "amorphous Ta₆₀Zr₄₀ oxide", "nominal_atomic_percent": {"O": 69.7, "Ta": 18.18, "Zr": 12.12}, "how_its_cells_were_made": "The learned potential PET-MAD-S 1.6 cooled 6 melts of about 99 atoms (starting temperature 4100 to 4500 K) at 91 to 99 K/ps, with its pressure corrected to DFT's, to 45% of their starting temperature, and then to 300 K in a few ps. VASP, in r²SCAN+rVV10 without spin, then relaxed each glass's atoms and volume at 0 K. Springs kept the hot anions from pairing. So fast a quench leaves more disorder than a real glass has, and the composition may really crystallise or unmix.", "cells": 6, "density": {"method": "The volume that VASP's r²SCAN+rVV10 gave after the learned potential's quench.", "known_error": "It was 4% from the measured density (root mean square) in 45 oxide glasses and dense films.", "g_per_cm3": 6.82}, "thermal_conductivity": {"method": "Calculated by the harmonic theory of Allen and Feldman, in r²SCAN+rVV10 without spin, by our plane-wave PAW DFT code. That relaxed each cell's atoms again at its volume, to 0.003 eV/Å, and found its force constants by perturbation theory, at 500 eV and Γ. They were interpolated to 4×4×4 wavevectors, with the long-ranged forces of the Born charges. A mode's diffusivity sums its couplings to the others by the heat flux, and we gave that sum's delta function a Gaussian's standard deviation of 1.1 meV, which is four spacings of the lower half of the modes. The modes have Bose–Einstein statistics, and the structure is frozen at every temperature. Anharmonicity, the long free paths of sound waves, any electrons' heat and a film's interfaces are left out.", "known_error": "It usually reads low, and it failed its check on films. For about 55 bulk oxide glasses at room temperature, it gave a median 0.8 of the measured value, and 0.65 to 1.1 for eight in ten. About a quarter of those were measured as diffusivities, which we multiplied by our own heat capacities. For 19 oxide and nitride films the median was 0.8 too, but that range was 0.5 to 1.6, and it predicted the changes between one laboratory's films no better than assuming none. In–Zn and In–Ga–Zn oxides read 0.45 to 0.75, and no oxide of Hf or Zr could be checked. Other temperatures are nearly unchecked, and the cold values can be much lower still, as Si₃N₄'s was at 100 K.", "numerical_tests": "In tests on three to fourteen oxide cells each, other k-points, a higher cutoff or HSE06 moved the value at 300 K by under 2%. Twice the atoms moved Al₂O₃'s by 2%, and SiO₂'s by −1 ± 8%. VASP's force constants, with our own sum, agreed within 3% in two cells.", "cautions": ["Some of these results are doubtful; see the notes after them."], "at_300_k_w_per_m_k": 0.787, "its_standard_error_over_the_cells": 0.01, "by_cell_at_300_k_w_per_m_k": {"1": 0.795, "2": 0.734, "3": 0.837, "4": 0.797, "5": 0.776, "6": 0.784}, "thermal_diffusivity_at_300_k_mm2_per_s": 0.343, "by_temperature_w_per_m_k": {"100 K": 0.396, "150 K": 0.542, "200 K": 0.65, "250 K": 0.729, "300 K": 0.787, "400 K": 0.862, "500 K": 0.906, "600 K": 0.933}, "notes_on_the_results": {"cautions": ["In cells 2, 3 and 5, some interpolated modes away from Γ are imaginary, and are left out."]}}, "minimum_thermal_conductivity": {"method": "Cahill and Pohl's formula, for comparison, with the speeds of sound from Voigt's averages of VASP's r²SCAN+rVV10 elastic constants. For those a learned potential proposed how the ions follow a strain.", "known_error": "For about 75 oxides and nitrides, the value at 300 K was a median 1.0 times the measured one, and 0.7 to 1.6 for eight in ten. Such cells' Young's moduli average about a fifth under the measured ones, so the speeds are probably a tenth low.", "longitudinal_and_transverse_speeds_km_per_s": [4.75, 2.48], "at_300_k_w_per_m_k": 0.87, "at_high_temperature_w_per_m_k": 0.96}, "thermodynamics": {"method": "Our harmonic sums over the same r²SCAN+rVV10 modes of our DFT code, at constant volume.", "known_error": "They weren't checked against measurements. They leave out anharmonicity, expansion, the glass transition and the configurational entropy.", "heat_capacity_j_per_g_k": {"100 K": 0.141, "150 K": 0.211, "200 K": 0.265, "250 K": 0.306, "300 K": 0.337, "400 K": 0.376, "500 K": 0.4, "600 K": 0.414}, "vibrational_entropy_at_300_k_j_per_k_and_mole_of_atoms": 19.7, "zero_point_energy_mev_per_atom": 70.6}, "vibrations": {"method": "Our sums over the same harmonic r²SCAN+rVV10 modes and Allen–Feldman diffusivities of our DFT code, with the cells pooled. A participation ratio is 1 where all atoms share a mode's energy equally.", "known_error": "They weren't checked against measurements. In four cells of various glasses, VASP's wavenumbers agreed within about 5 cm⁻¹ (root mean square). So small a cell describes the lowest band poorly, and overstates a localised mode's participation ratio.", "columns": ["per cent of the modes", "their mean diffusivity in mm²/s", "per cent of the conductivity at 300 K", "their mean participation ratio at Γ", "per cent of the infrared intensity at Γ, by the Born charges of every cell"], "by_wavenumber_per_cm": {"0 to 100": [9.4, 0.572, 21.0, 0.25, 0.6], "100 to 200": [17.8, 0.387, 25.8, 0.35, 4.4], "200 to 300": [17.2, 0.309, 18.5, 0.4, 13.0], "300 to 400": [14.9, 0.276, 12.8, 0.37, 18.4], "400 to 500": [12.3, 0.246, 8.2, 0.29, 18.9], "500 to 600": [8.8, 0.269, 5.4, 0.23, 15.8], "600 to 700": [8.1, 0.291, 4.4, 0.23, 16.6], "700 to 800": [4.6, 0.305, 2.1, 0.24, 7.0], "800 to 900": [4.2, 0.317, 1.6, 0.18, 3.5], "900 to 1000": [2.8, 0.131, 0.3, 0.1, 1.7], "1000 to 1100": [0.1, 0.009, 0.0, 0.04, 0.0]}}, "dielectric_response": {"method": "Perturbation theory in r²SCAN+rVV10 by our DFT code, on a shifted 2×2×2 mesh, with the ions' part from the harmonic modes at Γ. One soft mode can dominate that part in a cell, so these are medians over every cell.", "known_error": "These weren't themselves checked against measurements. In 356 oxide cells both constants were a median 2% above those of a method in VASP, whose static constant erred by about 25% against measured oxides. That one was 1.6 to 1.8 times too high for five of nine films with much La or Zr, and only 0.4 to 0.6 of the four highest measured constants, those of Nb₂O₅, SrTa₂O₆, LaLuO₃ and a bismuth borate.", "electronic_dielectric_constant": 4.45, "static_dielectric_constant": 19.5, "mean_born_charges_e": {"O": -2.51, "Ta": 6.04, "Zr": 5.37}}, "run_times": ["r²SCAN+rVV10 relaxation, perturbation theory with a field and Allen–Feldman sums in our DFT code, 6 runs (99 atoms): 511 to 593 s each on 16 vCPUs (AMD EPYC)."]}